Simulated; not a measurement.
{"formula": "Hf4AlAs", "space_group": "I422", "property": "optical response and colour of a metal", "method": {"name": "r²SCAN", "program": "dft", "known_error": "In our tests on 21 metals, its reflectance near 633 nm missed the measured one by 4 percentage points in the median, but by 19 to 28 in copper, TiN and AuAl₂, and in an earlier test by 38 in VN."}, "notes": ["The spectrum is that of independent particles, without local fields or spin–orbit coupling. The free electrons' damping isn't calculated, but taken as 0.1 eV. The transitions between bands are smeared by 0.1 eV, and their lifetimes, which would smooth peaks and dips, are left out.", "A reflectance is a flat surface's at normal incidence, and the colour is that of its mirror reflection in daylight. They and ε are means over polarisations. The film is free-standing and has that mean ε, and the sunlight is AM1.5G. The sphere is far smaller than the wavelength, and a value for a range is a mean over photon energy.", "The lowest plasmon is taken as the first energy at which ε₁ rises through zero with an ε₂ under 2, or under 5 if that zero is sharp. The strongest peak of energy loss can lie far higher. Over 8 eV ε₁ often grazes zero, so the plasmon can be many eV wide, and another zero could have counted. Its energy hasn't been tested against measurement."], "structure": {"cell": {"a": 6.658, "c": 5.25}, "sites": [["Hf", "8j", 0.1537, 0.6537, 0.25], ["Al", "2a", 0, 0, 0], ["As", "2b", 0, 0, 0.5]], "relaxed_in": "r²SCAN", "starting_structure": "a calculated one, made by putting other elements into a structure from the Materials Project or the Crystallography Open Database and relaxing it with the learned potential PET-OMat"}, "values": {"unscreened_plasma_energy_of_free_electrons_eV": 2.87, "least_unscreened_plasma_energy_over_polarisations_eV": 2.53, "polarisation_of_plasmon_and_onset": "along c", "lowest_plasmon_eV": 18.87, "interband_onset_eV": null, "reflectance_percent": {"450 nm": 46, "550 nm": 49, "633 nm": 48, "650 nm": 48}, "permittivity_at_633_nm": {"ε1": 6.2, "ε2": 18}, "interband_ε2": {"0.5 eV": 50, "0.75 eV": 32, "1 eV": 33, "1.25 eV": 23, "1.5 eV": 19, "2 eV": 18, "3 eV": 15, "5 eV": 8.9}, "colour_CIELAB": {"L*": 75, "a*": -1, "b*": 2, "C*": 2}, "sunlight_absorbed_by_an_opaque_piece_percent": 47, "daylight_through_a_10_nm_film_percent": 25, "width_of_hyperbolic_range_eV": 0.0, "absorption_of_a_small_sphere_in_water_um2_per_um3": {"400 to 700 nm": 14, "700 to 1350 nm": 5.3}, "mean_interband_ε2_from_800_to_2500_nm": 29}, "ground_state": {"method": "r²SCAN", "program": "dft", "energy_above_hull_meV_per_atom": 0, "magnetic_order": "none"}, "notes_on_the_results": {"notes": ["The free electrons' plasma energy is 2.87 eV (2.5 across c and 3.5 along c). The plasmon is given for light polarised along c, where the crystal conducts best. That polarisation's ε₁ first rises through zero at 1.93 eV, but with an ε₂ of 14 that is too damped to count as a plasmon. The lowest zero that is sharp, or has little loss, is the plasmon at 18.87 eV.", "Up to 8 eV, the mean ε₂ of the transitions between bands has a local peak of 11 at 6.4 eV. For light polarised along c, the ε₂ of the transitions between bands is already over 1 at 0.3 eV, the lowest energy that is looked at, so no onset is given. A clear window, in which it stays under 1 just above the plasmon, is looked for only where the plasmon lies under 5 eV.", "The absorption of a small sphere of it in water has no strong, clear peak between 0.5 and 5 eV, but rises to 47 μm² per μm³ by 5 eV. The sphere's plasmon needs ε₁ near −3.5 and a small ε₂.", "From 0.42 eV to 1.93 eV, ε₁ is negative for one polarisation and positive for another, and that is the widest of several such stretches. But to count as hyperbolic it has to be larger in size than ε₂ in both, and no such range is 0.05 eV wide. Within that stretch it comes nearest at 1.38 eV, where ε is 11 + 19i across c and −12 + 20i along c."]}, "run_times": {"this_property": ["r²SCAN single point with independent-particle optics (6 atoms, 500 k-points, 55 empty bands): 21 min on 4 vCPUs (AMD EPYC)."]}}